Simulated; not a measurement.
{"material": "ZrAl₃ on AlGaN₂(10-10)", "family": "contacts to nitride semiconductors", "design": {"semiconductor": "AlGaN2", "face": "(10-10)", "contact": "ZrAl3"}, "name": "ZrAl₃ on AlGaN₂(10-10)", "semiconductor": "AlGaN2", "semiconductor_face": "(10-10)", "contact": "ZrAl3", "contact_structure": "relaxed from COD 2100751", "contact_space_group": "I4/mmm", "spin": "none, so any magnetic order is left out", "terminating_element": null, "segregated_element": null, "method": "Periodic cells of alternating semiconductor and contact, each with two interfaces and its own orientation of the contact, which takes the strain. The learned potential PET-MAD chose each cell's endings and arrangement. Our DFT code then relaxed all but the semiconductor's middle in r²SCAN (PAW, 480 eV). A barrier joins r²SCAN's Fermi level to the bulk's HSE06 band edges through the electrostatic potential in that middle, with spin–orbit coupling in the valence edge. It is the named face's, and the interface energy is the mean of that face's and the opposite one's. The interface energy is against the bulk semiconductor and the strained contact, whose strain energy is the learned potential's, at the chemical potentials given, which are in the middle of any range that is left free, and against the pure element for any added atoms. That with no reservoir has each cell at the potentials that favour it least, of those that the two crystals allow with the difference between the two mixed elements held as given. A relaxation has settled once its forces are under 0.12 eV/Å and the next step promises under 0.03 eV, or once they are under 0.35 eV/Å and two steps have gained under 0.03 eV.", "check_against_measurements": {"summary": "This method failed its comparison with measurements on such contacts. Against published electron barriers of 13 contacts on GaN and AlN, it was 1.16 eV off (root mean square), though studies of n-type and p-type layers differ by more than that among themselves. Within one study, the difference between two contacts was 1.00 eV off, which is worse than the 0.42 eV of predicting none. AlGaN₂, BN, most compounds and interface energies are unchecked. That comparison came before the search was made to favour stoichiometric faces, and a rerun of most of its cases was still worse than predicting none. The calculated gaps of GaN and AlN are 3.15 and 5.61 eV, against a measured 3.43 (Liu et al., MRS Proceedings) and 6.02 (Physical Review B 82, 075208, 2010). So these values are this method's, and aren't known to be a real contact's.", "properties": {}}, "notes": ["with one cell, the barrier is that of the arrangement found, and another search could give a different one", "this face is nonpolar, but the ordered crystal's two sides differ, so the barrier is one side's, and is rough, as the potential's slope in the semiconductor's middle is followed in a straight line to the face", "every interface is clean and at 0 K; the search lets the outer 3 to 4 Å of each crystal mix, which for a reactive metal can take up most or all of the contact, as that may be only 11 Å thick", "the search is short and can miss the lowest arrangement, and the barriers have no image lowering or band bending", "the k-mesh is shifted to leave out the zone's centre, so states at a band's very edge aren't sampled; a negative barrier means that the Fermi level lies in the band, and its size is rough", "VASP supplied the band edges' small steps from the k-mesh to the true extrema, and the spin–orbit shift", "the two mixed elements' chemical potentials differ as the energies of formation of AlN and GaN do, or as nearly as the contact allows", "in choosing the cells, any more or less N than a stoichiometric face has was priced at whichever end of the semiconductor's range of chemical potentials favours it least", "AlGaN₂ is an ordered crystal, which stands for the alloy with equal parts"], "electron_barrier_eV": 1.93, "hole_barrier_eV": 2.25, "hse06_band_gap_eV": 4.18, "interface_energy_J_per_m2": 1.01, "interface_energy_with_no_reservoir_J_per_m2": 1.02, "values_are": "means over the cells", "cells_without_a_result": 0, "barrier_standard_error_eV": 0.27, "barrier_standard_error_is": "from the 0.27 eV by which such a contact's cells usually scatter", "chemical_potentials_against_the_elements_eV": {"Al": -0.71, "Ga": 0.0, "N": -1.92, "Zr": 0.0}, "cells": [{"contact_face": "(001)", "contact_strains_percent": [6.5, -5.9], "area_angstrom2": 64.1, "formula": "Al86Ga38N76Zr21", "electron_barrier_eV": 1.93, "hole_barrier_eV": 2.25, "interface_energy_J_per_m2": 1.01, "rough_electron_barrier_at_the_opposite_face_eV": 1.55, "k_mesh": [4, 4, 1], "largest_force_eV_per_angstrom": 0.102, "relaxation_settled": true, "thickest_mixed_layer_angstrom": 0.0, "contact_atoms": 71, "contact_atoms_over_3.6_angstrom_from_the_semiconductors": 53, "structure_from_the_learned_potential": {"lattice_angstrom": [[3.145, 5.098, 0.0], [-9.436, 5.098, 0.0], [-1.248, -1.295, 45.344]], "species": ["Al", "Al", "Al", "Al", "Al", "Al", "Al", "Al", "Al", "Zr", "Zr", "Al", "Al", "Zr", "Zr", "Ga", "N", "N", "N", "N", "Ga", "N", "N", "Al", "Al", "N", "Al", "Al", "N", "Ga", "N", "Ga", "N", "N", "N", "Ga", "Ga", "N", "N", "Al", "Al", "Al", "Al", "N", "N", "N", "N", "N", "N", "Ga", "Ga", "Ga", "Ga", "Al", "N", "Al", "N", "Al", "N", "Al", "N", "Ga", "N", "Ga", "N", "Ga", "N", "Ga", "N", "Al", "N", "Al", "N", "Al", "N", "Al", "N", "Ga", "N", "Ga", "N", "Ga", "N", "Ga", "N", "Al", "N", "Al", "N", "Al", "N", "Al", "N", "Ga", "N", "Ga", "N", "Ga", "N", "Ga", "N", "Al", "N", "Al", "N", "Al", "N", "Al", "N", "Ga", "N", "Ga", "N", "Ga", "N", "Ga", "N", "Al", "N", "Al", "N", "Al", "N", "Al", "N", "Ga", "N", "Ga", "N", "Ga", "N", "Ga", "N", "Al", "Al", "Al", "Al", "N", "N", "N", "N", "N", "N", "N", "N", "Ga", "Ga", "Ga", "Ga", "Al", "Al", "Al", "Al", "N", "N", "N", "N", "N", "N", "N", "N", "Ga", "Ga", "Ga", "Ga", "Zr", "Zr", "Zr", "Zr", "Al", "Al", "Al", "Zr", "Al", "Al", "Al", "Al", "Al", "Al", "Al", "Al", "Al", "Al", "Al", "Al", "Zr", "Zr", "Zr", "Zr", "Al", "Al", "Al", "Al", "Al", "Al", "Al", "Al", "Zr", "Zr", "Zr", "Zr", "Al", "Al", "Al", "Al", "Al", "Al", "Al", "Al", "Al", "Al", "Al", "Al", "Al", "Al", "Al", "Al", "Zr", "Zr", "Zr", "Zr"], "cartesian_positions_angstrom": [[0.062, 5.047, -16.741], [-8.525, 6.212, -16.685], [-1.442, 2.552, -16.636], [-6.793, 8.94, -16.575], [-6.248, 4.916, -16.505], [-2.185, 6.442, -16.469], [-3.844, 3.758, -16.387], [-4.656, 7.466, -16.323], [0.763, 3.065, -15.086], [1.584, 5.756, -14.465], [-1.618, 4.663, -14.369], [-4.676, 5.49, -14.25], [-7.798, 5.322, -14.186], [-3.014, 7.786, -13.565], [-6.273, 7.946, -13.483], [-3.287, 2.595, -13.235], [-6.245, 5.759, -13.168], [-0.066, 5.648, -13.161], [-3.135, 5.734, -13.156], [0.066, 0.369, -13.092], [-0.033, 2.468, -12.954], [-3.135, 8.331, -11.492], [-6.3, 8.278, -11.386], [-6.276, 5.14, -11.363], [-3.146, 5.113, -11.353], [-3.15, 3.216, -11.352], [-0.008, 5.109, -11.332], [-6.287, 10.158, -11.259], [-0.004, 3.205, -11.238], [-4.685, 7.638, -10.488], [-4.71, 5.685, -10.454], [-1.585, 7.647, -10.463], [-1.58, 5.684, -10.444], [1.566, 5.668, -10.431], [-7.847, 5.663, -10.432], [-1.616, 2.533, -10.395], [-7.842, 7.616, -10.39], [-4.711, 8.295, -8.675], [-4.73, 3.21, -8.656], [-4.716, 5.104, -8.621], [-1.578, 5.105, -8.611], [-7.852, 5.089, -8.603], [1.568, 5.098, -8.595], [1.582, 3.206, -8.613], [-1.582, 3.211, -8.61], [0.005, 0.575, -7.722], [-3.15, 5.678, -7.722], [-6.285, 5.674, -7.721], [-0.006, 5.679, -7.718], [-3.146, 7.64, -7.723], [-6.275, 7.637, -7.713], [-3.16, 2.547, -7.709], [-0.002, 2.541, -7.704], [-3.146, 5.107, -5.894], [-3.15, 3.213, -5.908], [-0.001, 5.106, -5.891], [0.0, 3.212, -5.906], [-6.288, 5.104, -5.892], [-3.147, 8.307, -5.917], [0.002, 0.007, -5.891], [-6.286, 8.308, -5.912], [-4.718, 2.55, -4.994], [-1.573, 5.681, -4.994], [-1.573, 2.55, -4.994], [1.573, 5.681, -4.994], [-4.718, 7.647, -4.994], [-4.718, 5.681, -4.994], [1.573, 2.55, -4.994], [-7.864, 5.681, -4.994], [-1.573, 5.109, -3.178], [-1.573, 3.217, -3.178], [1.573, 5.109, -3.178], [1.573, 3.217, -3.178], [-4.718, 5.109, -3.178], [-4.718, 3.217, -3.178], [-7.864, 5.109, -3.178], [-4.718, 8.314, -3.178], [-3.145, 2.55, -2.27], [0.0, 5.681, -2.27], [0.0, 2.55, -2.27], [0.0, 0.584, -2.27], [-3.145, 7.647, -2.27], [-3.145, 5.681, -2.27], [-6.291, 7.647, -2.27], [-6.291, 5.681, -2.27], [0.0, 5.109, -0.454], [0.0, 3.217, -0.454], [0.0, 0.012, -0.454], [-6.291, 8.314, -0.454], [-3.145, 5.109, -0.454], [-3.145, 3.217, -0.454], [-6.291, 5.109, -0.454], [-3.145, 8.314, -0.454], [-1.573, 2.55, 0.454], [1.573, 5.681, 0.454], [1.573, 2.55, 0.454], [-7.864, 5.681, 0.454], [-4.718, 2.55, 0.454], [-1.573, 5.681, 0.454], [-4.718, 7.647, 0.454], [-4.718, 5.681, 0.454], [1.573, 5.109, 2.27], [1.573, 3.217, 2.27], [-7.864, 5.109, 2.27], [-4.718, 8.314, 2.27], [-1.573, 5.109, 2.27], [-1.573, 3.217, 2.27], [-4.718, 5.109, 2.27], [-4.718, 3.217, 2.27], [0.0, 2.55, 3.178], [0.0, 0.584, 3.178], [-6.291, 7.647, 3.178], [-6.291, 5.681, 3.178], [-3.145, 2.55, 3.178], [0.0, 5.681, 3.178], [-3.145, 7.647, 3.178], [-3.145, 5.681, 3.178], [0.0, 0.012, 4.994], [-6.291, 8.314, 4.994], [-6.291, 5.109, 4.994], [-3.145, 8.314, 4.994], [0.0, 5.109, 4.994], [0.0, 3.217, 4.994], [-3.145, 5.109, 4.994], [-3.145, 3.217, 4.994], [1.573, 2.554, 5.897], [-7.864, 5.687, 5.9], [-4.718, 7.648, 5.895], [-4.717, 5.684, 5.905], [-1.573, 2.552, 5.897], [1.571, 5.685, 5.906], [-4.718, 2.554, 5.898], [-1.573, 5.687, 5.901], [-7.865, 5.107, 7.696], [-1.57, 5.109, 7.699], [-4.713, 5.11, 7.708], [1.57, 5.114, 7.71], [1.574, 3.219, 7.729], [-4.72, 8.31, 7.728], [-4.718, 3.218, 7.731], [-1.573, 3.215, 7.73], [-6.295, 5.682, 8.605], [0.005, 0.588, 8.61], [-0.011, 5.692, 8.618], [-3.132, 5.682, 8.617], [0.003, 2.549, 8.62], [-3.146, 7.642, 8.62], [-6.292, 7.64, 8.62], [-3.147, 2.554, 8.627], [-6.307, 5.108, 10.396], [-6.278, 10.22, 10.408], [-0.021, 5.139, 10.418], [-3.11, 5.132, 10.417], [0.01, 3.247, 10.451], [-3.158, 8.312, 10.454], [-6.292, 8.33, 10.464], [-3.148, 3.239, 10.474], [1.571, 5.745, 11.23], [-4.711, 5.693, 11.23], [-7.864, 5.712, 11.298], [-1.565, 5.72, 11.382], [-1.562, 2.635, 11.384], [1.575, 2.613, 11.419], [-4.73, 7.703, 11.422], [-1.583, 7.708, 11.425], [-4.697, 5.425, 13.282], [1.546, 5.611, 13.3], [-7.863, 5.588, 13.443], [-1.556, 5.652, 13.607], [0.031, 3.059, 13.68], [-3.284, 8.054, 13.696], [-2.993, 3.041, 13.935], [-6.28, 8.133, 14.048], [2.825, 5.116, 15.908], [-5.921, 6.109, 15.903], [-3.445, 5.045, 15.93], [0.403, 6.258, 15.947], [-1.877, 7.646, 15.934], [-1.14, 3.71, 15.976], [1.188, 2.363, 15.981], [-4.285, 8.887, 15.988], [0.829, 4.365, 18.061], [-3.093, 3.103, 17.976], [-3.885, 6.93, 18.051], [-7.829, 5.624, 18.067], [-0.745, 1.816, 18.133], [-1.528, 5.653, 18.101], [-5.449, 4.373, 18.129], [-6.262, 8.168, 18.059], [2.787, 4.98, 20.153], [-1.124, 3.746, 20.156], [-1.931, 7.55, 20.156], [-5.845, 6.294, 20.157], [0.433, 6.281, 20.162], [-3.485, 5.013, 20.167], [-4.292, 8.815, 20.164], [1.233, 2.461, 20.164], [-0.739, 1.818, 22.161], [-1.522, 5.65, 22.181], [-5.456, 4.369, 22.172], [-6.245, 8.186, 22.188], [0.833, 4.368, 22.338], [-3.095, 3.102, 22.343], [-3.884, 6.918, 22.349], [-7.818, 5.636, 22.333], [0.444, 6.296, 24.428], [-3.503, 5.013, 24.458], [-4.274, 8.827, 24.467], [1.217, 2.443, 24.435], [2.803, 5.017, 24.453], [-1.146, 3.718, 24.444], [-1.92, 7.587, 24.47], [-5.868, 6.238, 24.48], [-0.74, 1.817, 26.601], [-1.538, 5.665, 26.52], [-5.481, 4.362, 26.761], [-6.238, 8.183, 26.527], [0.821, 4.375, 26.667], [-3.123, 3.105, 26.684], [-3.891, 6.901, 26.744], [-7.804, 5.644, 26.702]]}, "structure_relaxed_in_r2scan": {"lattice_angstrom": [[3.145, 5.098, 0.0], [-9.436, 5.098, 0.0], [-1.268, -1.259, 45.311]], "species": ["Al", "Al", "Al", "Al", "Al", "Al", "Al", "Al", "Al", "Zr", "Zr", "Al", "Al", "Zr", "Zr", "Ga", "N", "N", "N", "N", "Ga", "N", "N", "Al", "Al", "N", "Al", "Al", "N", "Ga", "N", "Ga", "N", "N", "N", "Ga", "Ga", "N", "N", "Al", "Al", "Al", "Al", "N", "N", "N", "N", "N", "N", "Ga", "Ga", "Ga", "Ga", "Al", "N", "Al", "N", "Al", "N", "Al", "N", "Ga", "N", "Ga", "N", "Ga", "N", "Ga", "N", "Al", "N", "Al", "N", "Al", "N", "Al", "N", "Ga", "N", "Ga", "N", "Ga", "N", "Ga", "N", "Al", "N", "Al", "N", "Al", "N", "Al", "N", "Ga", "N", "Ga", "N", "Ga", "N", "Ga", "N", "Al", "N", "Al", "N", "Al", "N", "Al", "N", "Ga", "N", "Ga", "N", "Ga", "N", "Ga", "N", "Al", "N", "Al", "N", "Al", "N", "Al", "N", "Ga", "N", "Ga", "N", "Ga", "N", "Ga", "N", "Al", "Al", "Al", "Al", "N", "N", "N", "N", "N", "N", "N", "N", "Ga", "Ga", "Ga", "Ga", "Al", "Al", "Al", "Al", "N", "N", "N", "N", "N", "N", "N", "N", "Ga", "Ga", "Ga", "Ga", "Zr", "Zr", "Zr", "Zr", "Al", "Al", "Al", "Zr", "Al", "Al", "Al", "Al", "Al", "Al", "Al", "Al", "Al", "Al", "Al", "Al", "Zr", "Zr", "Zr", "Zr", "Al", "Al", "Al", "Al", "Al", "Al", "Al", "Al", "Zr", "Zr", "Zr", "Zr", "Al", "Al", "Al", "Al", "Al", "Al", "Al", "Al", "Al", "Al", "Al", "Al", "Al", "Al", "Al", "Al", "Zr", "Zr", "Zr", "Zr"], "cartesian_positions_angstrom": [[0.076, 5.028, -16.74], [-8.478, 6.203, -16.636], [-1.424, 2.554, -16.638], [-6.746, 8.934, -16.542], [-6.207, 4.898, -16.475], [-2.214, 6.385, -16.474], [-3.85, 3.695, -16.365], [-4.659, 7.418, -16.288], [0.779, 3.069, -15.062], [1.582, 5.791, -14.482], [-1.594, 4.687, -14.356], [-4.649, 5.478, -14.233], [-7.8, 5.346, -14.131], [-3.076, 7.85, -13.584], [-6.201, 7.972, -13.503], [-3.309, 2.628, -13.236], [-6.215, 5.768, -13.159], [-0.066, 5.696, -13.151], [-3.127, 5.761, -13.139], [0.05, 0.415, -13.076], [-0.12, 2.51, -12.956], [-3.14, 8.331, -11.464], [-6.298, 8.29, -11.377], [-6.274, 5.139, -11.369], [-3.146, 5.13, -11.358], [-3.155, 3.235, -11.33], [-0.009, 5.132, -11.342], [-6.289, 10.163, -11.27], [-0.004, 3.225, -11.228], [-4.692, 7.644, -10.497], [-4.714, 5.693, -10.437], [-1.593, 7.659, -10.476], [-1.58, 5.698, -10.431], [1.567, 5.687, -10.422], [-7.848, 5.672, -10.424], [-1.619, 2.553, -10.399], [-7.838, 7.624, -10.416], [-4.712, 8.302, -8.656], [-4.731, 3.213, -8.639], [-4.718, 5.109, -8.629], [-1.579, 5.114, -8.621], [-7.852, 5.098, -8.615], [1.567, 5.105, -8.609], [1.583, 3.21, -8.611], [-1.582, 3.218, -8.594], [0.004, 0.582, -7.716], [-3.15, 5.684, -7.714], [-6.286, 5.682, -7.712], [-0.005, 5.685, -7.712], [-3.149, 7.645, -7.725], [-6.276, 7.643, -7.72], [-3.162, 2.552, -7.714], [0.001, 2.546, -7.713], [-3.147, 5.108, -5.901], [-3.149, 3.213, -5.898], [-0.002, 5.107, -5.898], [0.001, 3.212, -5.898], [-6.289, 5.106, -5.9], [-3.147, 8.308, -5.905], [0.001, 0.009, -5.9], [-6.287, 8.309, -5.903], [-4.718, 2.55, -4.994], [-1.573, 5.681, -4.994], [-1.573, 2.55, -4.994], [1.573, 5.681, -4.994], [-4.718, 7.647, -4.994], [-4.718, 5.681, -4.994], [1.573, 2.55, -4.994], [-7.864, 5.681, -4.994], [-1.573, 5.109, -3.178], [-1.573, 3.217, -3.178], [1.573, 5.109, -3.178], [1.573, 3.217, -3.178], [-4.718, 5.109, -3.178], [-4.718, 3.217, -3.178], [-7.864, 5.109, -3.178], [-4.718, 8.314, -3.178], [-3.145, 2.55, -2.27], [0.0, 5.681, -2.27], [0.0, 2.55, -2.27], [0.0, 0.584, -2.27], [-3.145, 7.647, -2.27], [-3.145, 5.681, -2.27], [-6.291, 7.647, -2.27], [-6.291, 5.681, -2.27], [0.0, 5.109, -0.454], [0.0, 3.217, -0.454], [0.0, 0.012, -0.454], [-6.291, 8.314, -0.454], [-3.145, 5.109, -0.454], [-3.145, 3.217, -0.454], [-6.291, 5.109, -0.454], [-3.145, 8.314, -0.454], [-1.573, 2.55, 0.454], [1.573, 5.681, 0.454], [1.573, 2.55, 0.454], [-7.864, 5.681, 0.454], [-4.718, 2.55, 0.454], [-1.573, 5.681, 0.454], [-4.718, 7.647, 0.454], [-4.718, 5.681, 0.454], [1.573, 5.109, 2.27], [1.573, 3.217, 2.27], [-7.864, 5.109, 2.27], [-4.718, 8.314, 2.27], [-1.573, 5.109, 2.27], [-1.573, 3.217, 2.27], [-4.718, 5.109, 2.27], [-4.718, 3.217, 2.27], [0.0, 2.55, 3.178], [0.0, 0.584, 3.178], [-6.291, 7.647, 3.178], [-6.291, 5.681, 3.178], [-3.145, 2.55, 3.178], [0.0, 5.681, 3.178], [-3.145, 7.647, 3.178], [-3.145, 5.681, 3.178], [0.0, 0.012, 4.994], [-6.291, 8.314, 4.994], [-6.291, 5.109, 4.994], [-3.145, 8.314, 4.994], [0.0, 5.109, 4.994], [0.0, 3.217, 4.994], [-3.145, 5.109, 4.994], [-3.145, 3.217, 4.994], [1.572, 2.553, 5.906], [-7.863, 5.687, 5.888], [-4.718, 7.645, 5.903], [-4.717, 5.684, 5.896], [-1.572, 2.55, 5.907], [1.572, 5.686, 5.894], [-4.719, 2.553, 5.909], [-1.573, 5.687, 5.89], [-7.865, 5.103, 7.698], [-1.573, 5.11, 7.704], [-4.716, 5.108, 7.716], [1.57, 5.113, 7.714], [1.573, 3.217, 7.72], [-4.721, 8.306, 7.716], [-4.722, 3.215, 7.726], [-1.569, 3.214, 7.722], [-6.297, 5.676, 8.599], [0.008, 0.59, 8.593], [-0.011, 5.693, 8.603], [-3.136, 5.686, 8.608], [0.006, 2.552, 8.64], [-3.153, 7.642, 8.64], [-6.293, 7.635, 8.628], [-3.146, 2.555, 8.635], [-6.321, 5.092, 10.407], [-6.275, 10.204, 10.401], [-0.018, 5.143, 10.423], [-3.116, 5.135, 10.429], [0.014, 3.253, 10.45], [-3.186, 8.3, 10.458], [-6.289, 8.314, 10.435], [-3.139, 3.247, 10.443], [1.583, 5.743, 11.198], [-4.725, 5.663, 11.245], [-7.873, 5.713, 11.296], [-1.564, 5.749, 11.358], [-1.567, 2.634, 11.384], [1.593, 2.641, 11.463], [-4.762, 7.663, 11.461], [-1.581, 7.758, 11.452], [-4.742, 5.19, 13.274], [1.582, 5.586, 13.265], [-7.892, 5.54, 13.398], [-1.537, 5.734, 13.518], [0.042, 3.052, 13.727], [-3.451, 7.912, 13.79], [-2.829, 3.06, 13.92], [-6.336, 8.113, 14.125], [2.779, 5.11, 15.949], [-5.895, 6.107, 15.926], [-3.4, 5.135, 15.894], [0.446, 6.317, 15.922], [-1.806, 7.778, 15.885], [-1.137, 3.726, 15.992], [1.167, 2.36, 16.047], [-4.301, 8.879, 16.045], [0.843, 4.392, 18.078], [-3.081, 3.144, 17.958], [-3.893, 6.929, 18.072], [-7.835, 5.632, 18.095], [-0.734, 1.838, 18.156], [-1.51, 5.697, 18.062], [-5.467, 4.389, 18.139], [-6.262, 8.174, 18.088], [2.782, 4.992, 20.179], [-1.118, 3.776, 20.151], [-1.926, 7.564, 20.152], [-5.842, 6.3, 20.178], [0.44, 6.315, 20.165], [-3.479, 5.028, 20.161], [-4.303, 8.82, 20.188], [1.241, 2.477, 20.188], [-0.735, 1.842, 22.185], [-1.522, 5.667, 22.189], [-5.463, 4.373, 22.195], [-6.247, 8.198, 22.215], [0.839, 4.39, 22.321], [-3.096, 3.118, 22.356], [-3.889, 6.925, 22.337], [-7.82, 5.648, 22.338], [0.44, 6.304, 24.43], [-3.492, 5.038, 24.456], [-4.274, 8.827, 24.473], [1.223, 2.472, 24.439], [2.807, 5.034, 24.437], [-1.132, 3.748, 24.427], [-1.923, 7.593, 24.451], [-5.868, 6.242, 24.472], [-0.746, 1.839, 26.558], [-1.524, 5.687, 26.502], [-5.483, 4.366, 26.736], [-6.242, 8.2, 26.499], [0.831, 4.392, 26.668], [-3.118, 3.132, 26.657], [-3.898, 6.909, 26.731], [-7.8, 5.66, 26.707]]}}], "run_times": ["structure search with the learned potential PET-MAD (221 atoms): 792 s on 16 vCPUs (AMD EPYC).", "r²SCAN relaxation in our DFT code (221 atoms): 538 s on 16 vCPUs (Intel Xeon).", "r²SCAN single point in our DFT code (221 atoms): 2,636 s on 16 vCPUs (Intel Xeon)."]}